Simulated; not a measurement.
{"formula": "Ga2(HPO3)3·4H2O", "space_group": "P2_1", "property": "electric field gradients and quadrupole couplings", "method": {"name": "r²SCAN", "program": "dft", "known_error": "In our tests on 74 crystals, 83 quadrupole couplings of various elements lay typically 10% from the measured ones, and within 25% four times in five, though small ones can be far off."}, "notes": ["The gradients are for atoms at rest. Vzz is the tensor's principal value of largest size. A coupling is the size of eQVzz/h, for the isotope's tabulated quadrupole moment Q (Stone, IAEA, INDC(NDS)-0833, 2021). A site's number counts its element's sites in the structure's order.", "Our tests had no ²H. Where water or a CH₃, NH₃ or NH₄ group turns, a measured coupling is an average, and can be far smaller.", "The remaining notes are on the crystal's structure and ground state.", "The gap in r²SCAN is typically 20 to 30% too narrow, by our tests."], "caution": "Some of these results are doubtful; see the notes after them.", "structure": {"cell": {"a": 7.648, "b": 10.021, "c": 8.148, "beta": 110.85}, "sites": [["Ga", "2a", 0.0668, 0, 0.0237], ["Ga", "2a", 0.4131, 0.7708, 0.6217], ["H", "2a", 0.0426, 0.7337, 0.4554], ["H", "2a", 0.1055, 0.1603, 0.3684], ["H", "2a", 0.1235, 0.8228, 0.3363], ["H", "2a", 0.1594, 0.5922, 0.2949], ["H", "2a", 0.2337, 0.4513, 0.2478], ["H", "2a", 0.2576, 0.24, 0.5117], ["H", "2a", 0.2655, 0.0274, 0.6011], ["H", "2a", 0.2745, 0.9462, 0.7719], ["H", "2a", 0.3467, 0.6732, 0.0793], ["H", "2a", 0.3857, 0.3115, 0.9259], ["H", "2a", 0.4729, 0.4584, 0.7914], ["P", "2a", 0.2221, 0.7191, 0.9173], ["P", "2a", 0.2548, 0.2762, 1.0019], ["P", "2a", 0.4542, 0.9711, 0.3421], ["O", "2a", 0.0393, 0.6435, 0.8774], ["O", "2a", 0.0856, 0.3661, 0.919], ["O", "2a", 0.1281, 0.5134, 0.22], ["O", "2a", 0.1532, 0.7495, 0.4213], ["O", "2a", 0.1506, 0.1814, 0.4938], ["O", "2a", 0.1999, 0.8698, 0.931], ["O", "2a", 0.2151, 0.1297, 0.9554], ["O", "2a", 0.241, 0.9736, 0.2612], ["O", "2a", 0.3102, 0.6897, 0.7806], ["O", "2a", 0.3274, 0.9528, 0.6784], ["O", "2a", 0.3429, 0.304, 0.1997], ["O", "2a", 0.4655, 0.5964, 0.5526], ["O", "2a", 0.4841, 0.3462, 0.5427]], "relaxed_in": "r²SCAN", "starting_structure": "a measured one from the Crystallography Open Database"}, "values": {"sites": {"Ga1": {"Vzz_1e21_V_per_m2": -2.04, "asymmetry": 0.49, "Vzz_axis": "towards a neighbouring O", "isotope": "69Ga", "quadrupole_coupling_size_MHz": 8.43, "highest_NQR_line_MHz": 4.38}, "Ga2": {"Vzz_1e21_V_per_m2": -3.06, "asymmetry": 0.75, "Vzz_axis": "towards a neighbouring O", "isotope": "69Ga", "quadrupole_coupling_size_MHz": 12.7, "highest_NQR_line_MHz": 6.9}, "H1": {"Vzz_1e21_V_per_m2": 2.92, "asymmetry": 0.13, "isotope": "2H", "quadrupole_coupling_size_MHz": 0.202, "highest_NQR_line_MHz": 0.158}, "H2": {"Vzz_1e21_V_per_m2": 3.56, "asymmetry": 0.11, "isotope": "2H", "quadrupole_coupling_size_MHz": 0.246, "highest_NQR_line_MHz": 0.191}, "H3": {"Vzz_1e21_V_per_m2": 3.52, "asymmetry": 0.1, "isotope": "2H", "quadrupole_coupling_size_MHz": 0.243, "highest_NQR_line_MHz": 0.189}, "H4": {"Vzz_1e21_V_per_m2": 3.61, "asymmetry": 0.12, "isotope": "2H", "quadrupole_coupling_size_MHz": 0.25, "highest_NQR_line_MHz": 0.195}, "H5": {"Vzz_1e21_V_per_m2": 3.44, "asymmetry": 0.14, "isotope": "2H", "quadrupole_coupling_size_MHz": 0.237, "highest_NQR_line_MHz": 0.186}, "H6": {"Vzz_1e21_V_per_m2": 3.7, "asymmetry": 0.11, "isotope": "2H", "quadrupole_coupling_size_MHz": 0.255, "highest_NQR_line_MHz": 0.199}, "H7": {"Vzz_1e21_V_per_m2": 3.29, "asymmetry": 0.14, "isotope": "2H", "quadrupole_coupling_size_MHz": 0.227, "highest_NQR_line_MHz": 0.178}, "H8": {"Vzz_1e21_V_per_m2": 3.25, "asymmetry": 0.16, "isotope": "2H", "quadrupole_coupling_size_MHz": 0.225, "highest_NQR_line_MHz": 0.177}, "H9": {"Vzz_1e21_V_per_m2": 1.68, "asymmetry": 0.01, "isotope": "2H", "quadrupole_coupling_size_MHz": 0.116, "highest_NQR_line_MHz": 0.087}, "H10": {"Vzz_1e21_V_per_m2": 1.75, "asymmetry": 0.01, "isotope": "2H", "quadrupole_coupling_size_MHz": 0.121, "highest_NQR_line_MHz": 0.091}, "H11": {"Vzz_1e21_V_per_m2": 1.76, "asymmetry": 0.02, "isotope": "2H", "quadrupole_coupling_size_MHz": 0.122, "highest_NQR_line_MHz": 0.092}, "P1": {"Vzz_1e21_V_per_m2": -1.87, "asymmetry": 0.66}, "P2": {"Vzz_1e21_V_per_m2": -1.69, "asymmetry": 0.75}, "P3": {"Vzz_1e21_V_per_m2": -2.26, "asymmetry": 0.76}, "O1": {"Vzz_1e21_V_per_m2": 9.32, "asymmetry": 0.48, "isotope": "17O", "quadrupole_coupling_size_MHz": 5.77, "highest_NQR_line_MHz": 1.66}, "O2": {"Vzz_1e21_V_per_m2": 10.1, "asymmetry": 0.27, "isotope": "17O", "quadrupole_coupling_size_MHz": 6.23, "highest_NQR_line_MHz": 1.84}, "O3": {"Vzz_1e21_V_per_m2": -15.3, "asymmetry": 0.55, "isotope": "17O", "quadrupole_coupling_size_MHz": 9.46, "highest_NQR_line_MHz": 2.69}, "O4": {"Vzz_1e21_V_per_m2": -12.3, "asymmetry": 0.71, "isotope": "17O", "quadrupole_coupling_size_MHz": 7.61, "highest_NQR_line_MHz": 2.11}, "O5": {"Vzz_1e21_V_per_m2": -12.9, "asymmetry": 0.85, "isotope": "17O", "quadrupole_coupling_size_MHz": 7.96, "highest_NQR_line_MHz": 2.16}, "O6": {"Vzz_1e21_V_per_m2": 9.38, "asymmetry": 0.3, "isotope": "17O", "quadrupole_coupling_size_MHz": 5.8, "highest_NQR_line_MHz": 1.71}, "O7": {"Vzz_1e21_V_per_m2": 9.28, "asymmetry": 0.32, "isotope": "17O", "quadrupole_coupling_size_MHz": 5.74, "highest_NQR_line_MHz": 1.69}, "O8": {"Vzz_1e21_V_per_m2": 9.15, "asymmetry": 0.53, "isotope": "17O", "quadrupole_coupling_size_MHz": 5.66, "highest_NQR_line_MHz": 1.62}, "O9": {"Vzz_1e21_V_per_m2": 10.3, "asymmetry": 0.12, "isotope": "17O", "quadrupole_coupling_size_MHz": 6.39, "highest_NQR_line_MHz": 1.91}, "O10": {"Vzz_1e21_V_per_m2": -14.8, "asymmetry": 0.5, "isotope": "17O", "quadrupole_coupling_size_MHz": 9.19, "highest_NQR_line_MHz": 2.64}, "O11": {"Vzz_1e21_V_per_m2": 9.32, "asymmetry": 0.39, "isotope": "17O", "quadrupole_coupling_size_MHz": 5.77, "highest_NQR_line_MHz": 1.68}, "O12": {"Vzz_1e21_V_per_m2": 9.45, "asymmetry": 0.41, "isotope": "17O", "quadrupole_coupling_size_MHz": 5.85, "highest_NQR_line_MHz": 1.7}, "O13": {"Vzz_1e21_V_per_m2": 9.14, "asymmetry": 0.71, "isotope": "17O", "quadrupole_coupling_size_MHz": 5.66, "highest_NQR_line_MHz": 1.57}}}, "ground_state": {"method": "r²SCAN", "program": "dft", "energy_above_hull_meV_per_atom": 3, "magnetic_order": "none"}, "notes_on_the_results": {"notes": ["By Löwdin's projections, Ga1's p orbital along the axis of Vzz holds 0.42 electrons, and the two across it 0.41 each on average; Ga2's p orbital along the axis of Vzz holds 0.41 electrons, and the two across it 0.41 each on average. These counts move charge from anions to cations, so they compare only between sites with like neighbours, and to about 0.03 electron. In our tests an imbalance of under 0.2 electron followed the gradient poorly.", "Where the asymmetry is near 1, Vzz's sign and axis say little."]}, "run_times": {"this_property": ["r²SCAN single point with electric field gradients (58 atoms, 72 k-points): 30 s on 16 vCPUs (AMD EPYC).", "r²SCAN single point (58 atoms, 72 k-points): 56 s on 16 vCPUs (AMD EPYC).", "Together these used 23 vCPU-minutes."]}}